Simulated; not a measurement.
{"material": "amorphous SiO₂/largely crystalline HfO₂ with an oxide layer of 50% U and 50% Zr", "family": "dipole layers between amorphous silica and largely crystalline hafnia", "design": {"dopant": "U", "codopant": "Zr", "share": 50}, "added_cations_1e14_per_cm2": {"U": 3.63, "Zr": 3.63}, "method": "Learned potentials made this structure. NEP89 quenched the two films, and PET-MAD relaxed them, and then, with every mass set to 25 u, melted the middle of the stack at 5000 K, held it at 3200 K for 4.5 ps, cooled it to 1400 K in 9 ps and then to 100 K, and relaxed it. r²SCAN at 500 eV (PAW, Γ point, dipole correction) then relaxed it for up to 12 steps, towards 0.12 eV/Å. Atoms tagged 0 stayed where the potentials put them, and those tagged 2 moved as one body. The undoped stacks' and crystalline oxides' values were calculated beforehand in the DFT code, with the same PAW files. A threshold shift is the vacuum step of a blank, which is the same stack with a layer of HfO₂, less this stack's.", "check_against_measurements": "This method missed its check: for six elements, differences between mean shifts were 0.32 V off, where 0.25 was allowed and predicting no change gives 0.44. That supports a large change's direction, and not its size. The other quantities are unchecked. No measured shift was compared for U. No measured shift was compared for Zr.", "limits": "There is no silicon channel, gate metal or fixed charge, and the layer was put at the interface by hand. The potentials have no explicit long-range electrostatics. PET-MAD's energies favour large dipoles more than r²SCAN's do, so it probably exaggerates differences between layers. The slab's free faces can set its gap. The melt's height is fixed by an assumed volume for each oxide, which the added thickness mostly repeats.", "note": "This is one small glass. Its step scatters from glass to glass by 0.6 to 1.2 V, depending on the layer, so only the mean of many is a prediction. A state's shares are as the DFT code divides it among the atoms, and another division would give other shares.", "zero_of_the_shifts": "The blank only adds HfO₂ to HfO₂, which should shift nothing, yet its vacuum step lies 0.26 ± 0.05 V from that of the stack with no layer, for an unknown cause. So the zero of these shifts is unsure by about that much, and those from the blank were mostly more negative than the measured ones. This layer's mean shift is negative from the blank and positive from the stack with no layer, so the calculation doesn't show which way it moves a threshold.", "threshold_shift_of_all_cells_V": {"mean": -0.184, "standard_error": 0.067, "cells": 123, "mean_from_the_stack_with_no_layer": 0.084}, "r2SCAN": {"vacuum_step_hafnia_less_silica_eV": -1.823, "slab_gap_eV": 1.485, "highest_filled_state_shares": {"Si": 0.01, "O": 0.94, "Hf": 0.03, "U": 0.02, "Zr": 0.01}, "lowest_empty_state_shares": {"Si": 0.0, "O": 0.1, "Hf": 0.01, "U": 0.9, "Zr": 0.0}, "threshold_shift_V": 0.315, "largest_force_left_eV_per_angstrom": 0.105, "dopants": {"U": {"effective_coordination_number": 4.05, "oxygen_bond_angstrom": 2.009, "share_of_its_oxygens_on_Si": 0.35, "share_of_its_oxygens_on_Hf": 0.6}, "Zr": {"effective_coordination_number": 4.78, "oxygen_bond_angstrom": 2.052, "share_of_its_oxygens_on_Si": 0.37, "share_of_its_oxygens_on_Hf": 0.63}}, "Si_O_Si_bridges": 40, "oxygens_on_one_Si": 17, "O_O_bonds": 0}, "structure_from_the_learned_potentials": {"cell_angstrom": [10.5, 10.5, 30.0], "elements": "Si O O O O O O Si O Si O O Si O Si Si O O O O O O O Si O Si Si Si O Si O O Si O Si O O O Si Si O O O O O O Si Si O O O O O O Si Si O O O O O Si Si O O O O Si O Si O Si O Hf Hf O Hf Hf Hf O O Hf Hf O O Hf Hf O Hf O O O O O O O Hf O Hf Hf O O O Hf O O O O O O Hf O O Hf O O O Hf O O O Hf O O O Hf O Hf O O O O O O O Hf Hf O Hf Hf O O O O O O O O U U O Zr O O Zr O O O O O U O Zr O O Zr O O O O O U", "tags": "0001010101010001011001101010100111000001011010011110001100101100101111101222212122212212112121222111122122112211111112222221122111212121122121111111111111111111111111111111", "positions_angstrom": [[4.192, 7.309, 6.328], [10.113, 2.678, 7.004], [5.676, 0.878, 5.206], [5.548, 4.76, 11.835], [7.445, 2.252, 6.712], [1.092, 5.012, 13.74], [2.158, 2.069, 6.483], [3.154, 9.92, 15.703], [2.629, 6.923, 6.1], [1.391, 1.436, 12.622], [1.363, 6.406, 8.429], [1.614, 10.292, 12.763], [7.486, 5.762, 8.662], [6.693, 7.176, 8.549], [5.198, 10.013, 6.025], [8.06, 0.362, 9.807], [8.448, 8.192, 6.462], [7.974, 5.175, 10.08], [1.799, 6.642, 10.824], [10.499, 6.681, 6.061], [5.989, 3.708, 5.338], [3.744, 3.421, 10.234], [5.266, 8.54, 10.242], [3.377, 1.341, 7.278], [3.933, 10.447, 11.129], [1.363, 6.176, 6.801], [9.059, 0.512, 12.842], [5.959, 2.256, 6.088], [7.916, 6.251, 12.277], [1.162, 3.162, 7.164], [6.44, 9.789, 7.046], [9.487, 9.563, 13.437], [0.786, 7.236, 9.716], [8.777, 0.306, 11.237], [8.837, 1.728, 7.309], [5.156, 6.067, 5.969], [8.263, 9.516, 8.865], [6.666, 4.734, 7.708], [5.213, 7.354, 9.166], [1.36, 5.791, 12.296], [4.788, 8.552, 5.422], [2.555, 10.443, 19.252], [4.538, 6.039, 9.907], [4.737, 2.256, 7.188], [6.446, 0.44, 10.108], [1.644, 3.34, 8.72], [6.424, 5.077, 6.114], [6.713, 5.263, 12.876], [7.437, 3.933, 13.414], [2.366, 8.481, 15.486], [2.924, 5.072, 12.09], [8.926, 6.031, 7.979], [8.643, 1.626, 8.916], [3.774, 10.405, 6.694], [5.312, 5.51, 15.48], [9.032, 5.933, 11.115], [4.245, 7.67, 7.926], [7.83, 5.786, 5.614], [6.793, 9.047, 15.621], [1.404, 4.589, 6.478], [0.849, 2.906, 16.264], [5.478, 9.986, 11.007], [8.938, 6.659, 6.468], [8.978, 0.225, 6.696], [10.294, 1.584, 12.944], [2.813, 1.052, 8.776], [1.31, 8.823, 9.888], [2.517, 2.411, 9.768], [1.714, 1.88, 11.068], [4.146, 4.837, 11.014], [6.109, 9.77, 12.491], [8.029, 9.513, 7.254], [8.829, 4.331, 15.964], [9.592, 1.495, 24.367], [4.344, 9.328, 23.266], [0.846, 7.889, 24.791], [6.093, 1.493, 24.368], [10.244, 4.424, 17.202], [9.592, 6.744, 24.366], [3.92, 6.834, 20.857], [2.594, 8.212, 22.974], [7.842, 9.331, 23.269], [2.594, 6.741, 24.363], [4.35, 4.105, 21.204], [0.84, 5.449, 24.733], [0.843, 4.078, 23.265], [9.686, 2.9, 20.507], [7.838, 5.451, 24.74], [2.709, 8.312, 20.109], [7.847, 9.544, 21.221], [7.844, 2.643, 24.793], [1.38, 6.818, 20.588], [6.094, 2.964, 22.978], [9.921, 7.264, 15.686], [7.845, 7.893, 24.794], [4.343, 7.89, 24.792], [7.842, 4.081, 23.268], [2.162, 0.513, 16.347], [7.907, 1.327, 18.161], [6.092, 10.213, 20.476], [4.176, 9.572, 21.134], [2.594, 2.961, 22.972], [4.341, 2.64, 24.792], [5.714, 8.502, 17.587], [7.838, 0.202, 24.742], [9.581, 0.242, 22.782], [1.175, 7.836, 17.925], [5.972, 8.304, 19.658], [0.846, 2.64, 24.791], [2.589, 0.237, 22.781], [2.657, 5.134, 20.494], [9.828, 2.87, 18.544], [6.036, 5.239, 19.536], [6.118, 3.402, 20.234], [7.951, 6.757, 21.144], [7.881, 7.972, 17.62], [6.75, 2.83, 18.482], [0.844, 9.328, 23.265], [9.592, 8.216, 22.978], [6.089, 0.241, 22.782], [0.84, 0.199, 24.735], [4.343, 4.079, 23.265], [2.59, 5.487, 22.78], [8.284, 1.337, 20.238], [6.093, 4.179, 15.868], [6.094, 6.742, 24.367], [6.087, 5.49, 22.78], [6.013, 6.647, 20.807], [1.057, 9.43, 21.169], [5.015, 1.522, 20.419], [4.344, 0.199, 24.737], [2.507, 2.924, 19.841], [6.094, 8.214, 22.978], [2.889, 5.442, 18.59], [9.581, 5.491, 22.781], [7.57, 3.015, 15.145], [9.714, 10.17, 20.546], [9.593, 2.966, 22.978], [2.594, 1.492, 24.365], [2.889, 6.629, 17.016], [4.343, 5.448, 24.736], [6.538, 10.393, 18.468], [7.929, 3.845, 21.134], [0.595, 4.347, 21.069], [3.782, 8.118, 12.659], [5.135, 6.748, 16.586], [9.736, 7.164, 10.226], [10.384, 5.21, 11.637], [2.768, 1.222, 20.644], [6.009, 10.405, 14.531], [0.491, 1.422, 20.816], [2.063, 3.933, 14.932], [3.715, 8.038, 18.348], [9.778, 0.061, 18.505], [0.336, 8.529, 14.472], [7.832, 1.146, 13.717], [8.794, 1.599, 16.379], [3.678, 5.18, 15.454], [2.197, 2.343, 13.68], [1.17, 7.386, 12.949], [2.579, 8.807, 11.538], [4.532, 9.735, 16.564], [9.796, 6.375, 20.656], [9.696, 8.253, 19.765], [10.355, 9.722, 16.099], [0.279, 0.991, 16.884], [1.31, 5.44, 16.443], [5.931, 6.069, 14.076], [6.12, 1.513, 15.629], [9.738, 5.788, 18.709], [3.907, 10.461, 14.332], [9.774, 8.005, 17.62]]}, "structure_after_r2SCAN": {"cell_angstrom": [10.5, 10.5, 30.0], "elements": "Si O O O O O O Si O Si O O Si O Si Si O O O O O O O Si O Si Si Si O Si O O Si O Si O O O Si Si O O O O O O Si Si O O O O O O Si Si O O O O O Si Si O O O O Si O Si O Si O Hf Hf O Hf Hf Hf O O Hf Hf O O Hf Hf O Hf O O O O O O O Hf O Hf Hf O O O Hf O O O O O O Hf O O Hf O O O Hf O O O Hf O O O Hf O Hf O O O O O O O Hf Hf O Hf Hf O O O O O O O O U U O Zr O O Zr O O O O O U O Zr O O Zr O O O O O U", "tags": "0001010101010001011001101010100111000001011010011110001100101100101111101222212122212212112121222111122122112211111112222221122111212121122121111111111111111111111111111111", "positions_angstrom": [[4.192, 7.309, 6.328], [10.113, 2.678, 7.004], [5.676, 0.878, 5.206], [5.654, 4.681, 11.757], [7.445, 2.252, 6.712], [1.162, 4.986, 13.664], [2.158, 2.069, 6.483], [3.405, 9.907, 15.584], [2.629, 6.923, 6.1], [1.498, 1.396, 12.59], [1.363, 6.406, 8.429], [1.719, 10.242, 12.768], [7.486, 5.762, 8.662], [6.693, 7.176, 8.549], [5.198, 10.013, 6.025], [8.092, 0.362, 9.797], [8.448, 8.192, 6.462], [8.037, 5.143, 10.047], [1.914, 6.609, 10.767], [10.499, 6.681, 6.061], [5.989, 3.708, 5.338], [3.784, 3.401, 10.192], [5.224, 8.545, 10.235], [3.377, 1.341, 7.278], [4.011, 10.445, 11.186], [1.363, 6.176, 6.801], [9.184, 0.472, 12.772], [5.959, 2.256, 6.088], [8.043, 6.196, 12.232], [1.162, 3.162, 7.164], [6.44, 9.789, 7.046], [9.585, 9.519, 13.357], [0.851, 7.238, 9.715], [8.889, 0.296, 11.183], [8.837, 1.728, 7.309], [5.156, 6.067, 5.969], [8.263, 9.516, 8.865], [6.666, 4.734, 7.708], [5.213, 7.354, 9.166], [1.458, 5.75, 12.223], [4.788, 8.552, 5.422], [2.897, 10.38, 19.059], [4.588, 6.025, 9.905], [4.737, 2.256, 7.188], [6.489, 0.439, 10.134], [1.644, 3.34, 8.72], [6.424, 5.077, 6.114], [6.849, 5.178, 12.768], [7.562, 3.838, 13.299], [2.613, 8.49, 15.33], [3.03, 5.037, 12.076], [8.926, 6.031, 7.979], [8.643, 1.626, 8.916], [3.774, 10.405, 6.694], [5.534, 5.466, 15.369], [9.13, 5.884, 11.052], [4.245, 7.67, 7.926], [7.83, 5.786, 5.614], [7.095, 9.031, 15.566], [1.404, 4.589, 6.478], [1.115, 2.901, 16.098], [5.549, 9.963, 11.018], [8.938, 6.659, 6.468], [8.978, 0.225, 6.696], [10.408, 1.542, 12.942], [2.813, 1.052, 8.776], [1.388, 8.813, 9.898], [2.537, 2.409, 9.744], [1.754, 1.845, 11.04], [4.233, 4.793, 10.975], [6.258, 9.679, 12.451], [8.029, 9.513, 7.254], [9.062, 4.276, 15.813], [9.976, 1.407, 24.182], [4.729, 9.24, 23.081], [1.23, 7.801, 24.605], [6.477, 1.405, 24.182], [10.495, 4.402, 17.028], [9.976, 6.656, 24.181], [4.273, 6.768, 20.663], [2.978, 8.124, 22.788], [8.226, 9.243, 23.084], [2.978, 6.653, 24.178], [4.725, 4.047, 21.017], [1.224, 5.36, 24.548], [1.228, 3.99, 23.079], [10.063, 2.824, 20.322], [8.222, 5.363, 24.554], [3.035, 8.226, 19.92], [8.213, 9.485, 21.04], [8.228, 2.555, 24.608], [1.72, 6.741, 20.457], [6.478, 2.876, 22.793], [10.179, 7.27, 15.598], [8.229, 7.804, 24.609], [4.727, 7.801, 24.607], [8.226, 3.993, 23.082], [2.47, 0.501, 16.302], [8.22, 1.234, 18.008], [6.445, 10.13, 20.312], [4.5, 9.521, 20.936], [2.978, 2.873, 22.787], [4.725, 2.552, 24.607], [6.059, 8.429, 17.436], [8.223, 0.114, 24.557], [9.966, 0.154, 22.597], [1.528, 7.821, 17.835], [6.314, 8.227, 19.515], [1.23, 2.552, 24.606], [2.973, 0.149, 22.596], [3.021, 5.072, 20.327], [10.203, 2.797, 18.358], [6.432, 5.169, 19.366], [6.49, 3.339, 20.058], [8.308, 6.714, 21.01], [8.211, 7.907, 17.546], [7.093, 2.752, 18.309], [1.228, 9.24, 23.08], [9.976, 8.128, 22.793], [6.473, 0.153, 22.597], [1.224, 0.111, 24.55], [4.727, 3.991, 23.08], [2.974, 5.399, 22.595], [8.646, 1.28, 20.075], [6.309, 4.14, 15.771], [6.478, 6.653, 24.181], [6.472, 5.402, 22.595], [6.377, 6.565, 20.65], [1.458, 9.381, 20.979], [5.361, 1.448, 20.256], [4.728, 0.11, 24.552], [2.904, 2.802, 19.676], [6.478, 8.126, 22.793], [3.197, 5.419, 18.43], [9.965, 5.403, 22.596], [7.773, 2.979, 15.05], [10.078, 10.109, 20.388], [9.977, 2.877, 22.793], [2.978, 1.404, 24.18], [3.154, 6.62, 16.868], [4.727, 5.359, 24.551], [6.838, 10.328, 18.308], [8.318, 3.788, 20.944], [0.972, 4.255, 20.879], [3.91, 8.084, 12.612], [5.418, 6.699, 16.459], [9.809, 7.166, 10.231], [10.496, 5.159, 11.539], [3.138, 1.111, 20.475], [6.214, 10.363, 14.469], [0.878, 1.351, 20.622], [2.283, 3.954, 14.768], [4.052, 8.02, 18.167], [10.1, -0.006, 18.361], [0.524, 8.573, 14.351], [7.941, 1.102, 13.636], [9.075, 1.54, 16.227], [3.903, 5.176, 15.317], [2.358, 2.306, 13.593], [1.328, 7.359, 12.867], [2.699, 8.77, 11.504], [4.837, 9.647, 16.35], [10.145, 6.291, 20.52], [10.059, 8.188, 19.641], [10.647, 9.734, 15.968], [0.588, 1.01, 16.763], [1.556, 5.434, 16.308], [6.099, 6.018, 13.954], [6.341, 1.457, 15.594], [10.058, 5.756, 18.557], [4.136, 10.542, 14.233], [10.103, 7.978, 17.52]]}, "run_times": ["melt and quench of 2 cells with the learned potential PET-MAD, 64 runs (172 atoms): 4,223 to 6,069 s each on 4 vCPUs (AMD EPYC).", "r²SCAN relaxation, 127 runs (172 atoms): 439 to 5,403 s each on 16 vCPUs (AMD EPYC, Intel Xeon).", "HSE06 single point, 4 runs (172 atoms): 706 to 1,193 s each on 16 vCPUs (AMD EPYC, Intel Xeon)."]}